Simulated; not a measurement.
{"layers_of": "CH3O", "formula": "CH3O", "series": "Only the coverage changes.", "face": "Ir(211)", "about": "Part of a network of reactions for the thermal atomic layer deposition of Ir on itself. The slab was cut from the crystal at rev-vdW-DF2's lattice (a = 3.859 Å), and is 8.5 Å thick, with its lowest 50% of atoms held. It has (111) terraces three atoms wide, between (100) steps. In rev-vdW-DF2's tests of this slab with Cl, CO and an adatom, a finer k-mesh than the energies' moved an energy of adsorption by up to 0.008 eV (0.4%), a wider cell (where the site was the same) by 0.009 eV (0.5%), and more held layers by 0.02 eV (1.2%), where the percentages are of those energies' mean size.", "method": "Plane-wave PAW DFT in our DFT code. rev-vdW-DF2 made the structures and vibrations, from starts that learned potentials proposed, and r²SCAN+rVV10, optB88-vdW and RPBE are single points on those structures. optB88-vdW is close kin to rev-vdW-DF2, so their agreement shows little. RPBE has no dispersion, so it binds large fragments too weakly, to the slab and to each other. A star marks what is adsorbed. Energies are electronic, with no zero-point energy unless they say so. PET-MAD ran with D3 dispersion. The slab is Ir72, with its lowest 36 atoms held, in a cell of 1.09 nm² by 27.5 Å, with a dipole correction. Its k-mesh is 2×2 shifted for structures and 3×3 shifted for energies, which are extrapolated from a Gaussian smearing of 0.2 eV. Each energy had a search for lower electronic states. rev-vdW-DF2's also tested for a magnet, and the other methods have spin only where it found one. Each layer is the lowest that was found with every copy whole and touching the slab, and with no atom of the slab over about 1.8 Å from its site. It has to repeat with the cell, so an order that doesn't fit is missed. Copies may not come within bonding distance, of about 1.25 single bonds, except by metal, Si or B atoms, or as bare P. Nothing here tests a layer against breaking up, or against a compound of the film.", "known_errors": ["Against 9 binding energies of H, O and small molecules on Ru, Rh and Ir, derived from measurements, the mean absolute error was 0.33 eV (29% of the mean size) in rev-vdW-DF2, 0.49 (43%) in r²SCAN+rVV10, 0.33 (29%) in optB88-vdW and 0.29 (25%) in RPBE. In rev-vdW-DF2, all of them were too strong. RPBE's error is mostly that of NH₃ and two alkanes, which it binds too weakly or not at all. In rev-vdW-DF2, 7 differences between them of over 0.2 eV (0.61 on average) were 25% off, and 100% had the right sign. So rev-vdW-DF2 missed our pass mark (0.2 eV and 25%, with differences under 50% off and 85% right in sign). Trends between faces are barely tested. No measured case had a halogen, a precursor or a large ligand, or was on Mo or a compound.", "Against the 7 densest layers seen in vacuum on Ru and Rh, the mean absolute error was 0.10 of a layer (17% of the mean size) in rev-vdW-DF2, 0.14 (23%) in r²SCAN+rVV10, 0.10 (17%) in optB88-vdW and 0.08 (14%) in RPBE. Ours end where one more molecule binds by under 30 kT, partly at assumed temperatures, and Cl's and Br's were 56% and 31% too dense in rev-vdW-DF2, though slow sticking may limit the measured ones. Against 2 measured falls of binding with coverage on Ru, the mean absolute error was 0.18 eV (41% of the mean size) in rev-vdW-DF2, 0.15 (34%) in r²SCAN+rVV10, 0.18 (40%) in optB88-vdW and 0.07 (16%) in RPBE. So rev-vdW-DF2 met our pass mark (20% in the layers, and 0.2 eV and 50% in the falls). No measured case was of a large ligand, or on Mo or a compound.", "For 42 random fragments and faces, a search twice as long from another seed differed by 0.010 eV a copy on average over 216 counts (4% of their mean change with coverage), and 0.24 at worst, where no atom of the slab had moved by over 0.8 Å. Where one had, it was 0.037 eV a copy on average over 69 counts (11% of their mean change with coverage), and 0.23 at worst.", "In 54 random cases with no spin in the narrower cells, VASP's r²SCAN+rVV10 gave the changes in a copy's mean energy with coverage within 0.011 eV of this program's on average (2.4% of their mean size), and 0.05 eV at worst."], "search": "At each count the learned potential PET-MAD began 48 to 96 relaxations, of ordered and random arrangements and of changes to the lowest. Another learned potential also ranked the lowest, with short anneals. DFT relaxed up to 5 of each count, and a lower one may exist.", "reaction": "CH4(g) + H2O(g) → CH3O* + 1.5 H2(g)", "how_to_read": "A further copy's energy is the mean for those added since the row before. Structures have z from the clean slab's highest atom, and leave out H. Distances between copies leave out H. Only the last listed copy vibrates, with everything else still, and it needn't be a typical one.", "clean_face_in_rev-vdW-DF2": {"sides_Å": [[10.57, 0.0], [-2.11, 10.35]], "repeats_of_its_smallest_cell": 6, "work_function_eV": 5.53, "highest_atoms_Å": "Ir 5.99 0.87 -2.24; Ir 5.99 9.50 -2.24; Ir 3.88 2.59 -2.25; Ir 8.11 7.77 -2.24; Ir -0.35 6.05 -2.25; Ir 1.77 4.32 -2.24; Ir 0.00 8.63 -1.35; Ir 2.11 6.90 -1.35; Ir 0.00 0.00 -1.35; Ir 4.23 5.18 -1.35; Ir 6.34 3.45 -1.35; Ir 8.45 1.72 -1.35; Ir 2.45 9.48 -0.72; Ir 4.57 7.75 -0.72; Ir 2.45 0.85 -0.72; Ir 6.68 6.03 -0.72; Ir 8.79 4.30 -0.72; Ir 0.34 2.57 -0.72; Ir 4.87 1.65 0.00; Ir 6.98 -0.08 0.00; Ir 2.76 3.38 0.00; Ir 6.98 8.55 0.00; Ir -1.47 6.83 0.00; Ir 0.64 5.10 0.00"}, "layers": [{"copies": 1, "per_nm²": 0.9, "each_further_copy_eV": {"rev-vdW-DF2": 0.26, "r²SCAN+rVV10": 0.21, "optB88-vdW": 0.18, "RPBE": 0.98, "range": "0.80 eV, 196% of their mean size (0.08 eV without RPBE)", "signs": "agree"}, "in_rev-vdW-DF2": {"copies_by_their_bonds": {"O to 2 Ir": 1}, "bonds_to_the_slab_Å": {"O–Ir": "2.09"}, "mean_bader_charge_e": -0.39, "work_function_eV": 5.15, "largest_move_of_a_slab_atom_Å": 0.06, "the_last_copy's_wavenumbers_cm-1": "78 128 140 216 347 365 951 1114 1129 1401 1417 1426 2917 2996 3019", "structure_Å": "C -1.56 8.88 2.36; O -2.31 7.95 1.57"}}, {"copies": 2, "per_nm²": 1.8, "each_further_copy_eV": {"rev-vdW-DF2": 0.31, "r²SCAN+rVV10": 0.27, "optB88-vdW": 0.23, "RPBE": 1.03, "range": "0.80 eV, 174% of their mean size (0.08 eV without RPBE)", "signs": "agree"}, "mean_of_all_copies_eV": {"rev-vdW-DF2": 0.28, "r²SCAN+rVV10": 0.24, "optB88-vdW": 0.21, "RPBE": 1.01}, "in_rev-vdW-DF2": {"copies_by_their_bonds": {"O to 2 Ir": 2}, "bonds_to_the_slab_Å": {"O–Ir": "2.09"}, "to_the_nearest_other_copy_Å": "5.46", "mean_bader_charge_e": -0.4, "work_function_eV": 4.83, "largest_move_of_a_slab_atom_Å": 0.06, "the_last_copy's_wavenumbers_cm-1": "80 128 154 220 348 365 955 1116 1130 1401 1417 1427 2911 2988 3009", "structure_Å": "C 6.91 1.99 2.36; O 6.15 1.05 1.58; C 2.68 5.44 2.36; O 1.92 4.51 1.58"}}, {"copies": 4, "per_nm²": 3.7, "each_further_copy_eV": {"rev-vdW-DF2": 0.63, "r²SCAN+rVV10": 0.59, "optB88-vdW": 0.54, "RPBE": 1.38, "range": "0.84 eV, 107% of their mean size (0.09 eV without RPBE)", "signs": "agree"}, "mean_of_all_copies_eV": {"rev-vdW-DF2": 0.46, "r²SCAN+rVV10": 0.41, "optB88-vdW": 0.37, "RPBE": 1.19}, "in_rev-vdW-DF2": {"copies_by_their_bonds": {"O to 2 Ir": 4}, "bonds_to_the_slab_Å": {"O–Ir": "2.06 to 2.15"}, "to_the_nearest_other_copy_Å": "2.95 to 2.96", "mean_bader_charge_e": -0.42, "work_function_eV": 4.25, "largest_move_of_a_slab_atom_Å": 0.11, "the_last_copy's_wavenumbers_cm-1": "77 135 160 231 329 391 963 1119 1130 1399 1418 1431 2902 2975 2994", "structure_Å": "C -0.95 5.42 2.70; O -0.36 6.22 1.66; C 2.80 5.46 2.31; O 2.03 4.48 1.60; C 9.14 0.28 2.31; O 8.37 -0.70 1.60; C 5.39 0.25 2.70; O 5.98 1.04 1.66"}}, {"copies": 6, "per_nm²": 5.5, "each_further_copy_eV": {"rev-vdW-DF2": 1.07, "r²SCAN+rVV10": 0.96, "optB88-vdW": 0.99, "RPBE": 2.05, "range": "1.09 eV, 86% of their mean size (0.11 eV without RPBE)", "signs": "agree"}, "mean_of_all_copies_eV": {"rev-vdW-DF2": 0.66, "r²SCAN+rVV10": 0.59, "optB88-vdW": 0.58, "RPBE": 1.48}, "in_rev-vdW-DF2": {"copies_by_their_bonds": {"O to 2 Ir": 6}, "bonds_to_the_slab_Å": {"O–Ir": "2.07 to 2.11"}, "to_the_nearest_other_copy_Å": "2.78", "mean_bader_charge_e": -0.42, "work_function_eV": 3.83, "largest_move_of_a_slab_atom_Å": 0.14, "the_last_copy's_wavenumbers_cm-1": "89 102 137 240 352 388 974 1119 1121 1389 1413 1420 2893 2972 2974", "structure_Å": "C 7.37 6.87 2.68; O 8.07 7.73 1.77; C 1.03 3.43 2.68; O 1.73 4.28 1.77; C 0.72 7.35 2.15; O -0.09 6.36 1.50; C 4.95 3.90 2.15; O 4.14 2.91 1.50; C 9.17 0.45 2.15; O 8.37 -0.54 1.50; C 5.26 -0.03 2.68; O 5.96 0.83 1.77"}}, {"copies": 8, "per_nm²": 7.3, "each_further_copy_eV": {"rev-vdW-DF2": 1.22, "r²SCAN+rVV10": 1.2, "optB88-vdW": 1.08, "RPBE": 2.34, "range": "1.26 eV, 86% of their mean size (0.14 eV without RPBE)", "signs": "agree"}, "mean_of_all_copies_eV": {"rev-vdW-DF2": 0.8, "r²SCAN+rVV10": 0.75, "optB88-vdW": 0.7, "RPBE": 1.69}, "in_rev-vdW-DF2": {"copies_by_their_bonds": {"O to 2 Ir": 6, "O to 1 Ir": 2}, "bonds_to_the_slab_Å": {"O–Ir": "2.00 to 2.13"}, "to_the_nearest_other_copy_Å": "2.79 to 3.02", "mean_bader_charge_e": -0.42, "work_function_eV": 3.82, "largest_move_of_a_slab_atom_Å": 0.19, "the_last_copy_is_bonded": "O to 1 Ir", "the_last_copy's_wavenumbers_cm-1": "123 127 165 233 260 440 1032 1098 1121 1392 1397 1427 2844 2901 2949", "structure_Å": "C 9.17 0.50 2.13; O 8.37 -0.49 1.46; C 0.77 7.36 2.13; O -0.04 6.38 1.45; C 3.09 10.13 2.63; O 3.74 11.08 1.78; C 0.85 3.34 2.63; O 1.66 4.16 1.78; C 4.18 2.96 2.74; O 4.40 3.23 1.35; C 7.50 3.63 1.99; O 8.68 3.99 1.33; C 7.57 7.12 2.77; O 8.22 7.90 1.76; C 4.18 6.34 1.99; O 4.29 7.58 1.33"}}, {"copies": 9, "per_nm²": 8.2, "each_further_copy_eV": {"rev-vdW-DF2": 1.19, "r²SCAN+rVV10": 1.16, "optB88-vdW": 1.06, "RPBE": 2.42, "range": "1.36 eV, 93% of their mean size (0.13 eV without RPBE)", "signs": "agree"}, "mean_of_all_copies_eV": {"rev-vdW-DF2": 0.84, "r²SCAN+rVV10": 0.79, "optB88-vdW": 0.74, "RPBE": 1.77}, "in_rev-vdW-DF2": {"copies_by_their_bonds": {"O to 2 Ir": 6, "O to 1 Ir": 3}, "bonds_to_the_slab_Å": {"O–Ir": "1.99 to 2.13"}, "to_the_nearest_other_copy_Å": "2.80 to 3.17", "mean_bader_charge_e": -0.42, "work_function_eV": 3.82, "largest_move_of_a_slab_atom_Å": 0.18, "the_last_copy_is_bonded": "O to 2 Ir", "the_last_copy's_wavenumbers_cm-1": "155 189 229 242 362 393 936 1130 1149 1408 1423 1456 2887 2966 2981", "structure_Å": "C 4.14 2.92 2.74; O 4.37 3.19 1.35; C 6.26 9.81 2.74; O 6.48 10.10 1.35; C 0.74 7.38 2.16; O -0.05 6.41 1.46; C 1.14 0.11 1.97; O 2.30 0.62 1.35; C 4.11 6.32 1.97; O 4.37 7.55 1.35; C 7.85 3.14 1.95; O 8.64 4.11 1.32; C 0.76 3.42 2.60; O 1.63 4.20 1.78; C 7.43 6.61 2.60; O 8.02 7.62 1.78; C 5.09 -0.23 2.59; O 5.85 0.69 1.78"}}, {"copies": 10, "per_nm²": 9.1, "each_further_copy_eV": {"rev-vdW-DF2": 2.3, "r²SCAN+rVV10": 2.27, "optB88-vdW": 2.18, "RPBE": 3.55, "range": "1.37 eV, 53% of their mean size (0.12 eV without RPBE)", "signs": "agree"}, "mean_of_all_copies_eV": {"rev-vdW-DF2": 0.99, "r²SCAN+rVV10": 0.94, "optB88-vdW": 0.89, "RPBE": 1.95}, "in_rev-vdW-DF2": {"copies_by_their_bonds": {"O to 2 Ir": 6, "O to 1 Ir": 4}, "bonds_to_the_slab_Å": {"O–Ir": "1.99 to 2.17"}, "to_the_nearest_other_copy_Å": "2.67 to 3.19", "mean_bader_charge_e": -0.42, "work_function_eV": 3.65, "largest_move_of_a_slab_atom_Å": 0.22, "the_last_copy_is_bonded": "O to 2 Ir", "the_last_copy's_wavenumbers_cm-1": "149 221 248 310 367 426 971 1124 1132 1387 1422 1446 2926 3003 3015", "structure_Å": "C 2.94 10.15 2.60; O 3.71 11.05 1.78; C 6.55 5.52 2.44; O 6.23 5.21 1.11; C 1.19 4.33 3.02; O 1.30 3.94 1.66; C 3.69 6.42 1.91; O 4.27 7.56 1.33; C 8.24 2.95 1.96; O 8.86 4.03 1.31; C 0.96 0.77 1.93; O 2.21 0.55 1.34; C 6.14 9.89 2.77; O 6.43 10.14 1.38; C 0.85 7.78 1.90; O 0.11 6.64 1.44; C 8.55 7.83 3.05; O 8.06 7.60 1.73; C 4.11 2.86 2.76; O 4.35 3.16 1.38"}}, {"copies": 12, "per_nm²": 11.0, "each_further_copy_eV": {"rev-vdW-DF2": 3.1, "r²SCAN+rVV10": 3.08, "optB88-vdW": 3.01, "RPBE": 4.55, "range": "1.54 eV, 45% of their mean size (0.09 eV without RPBE)", "signs": "agree"}, "mean_of_all_copies_eV": {"rev-vdW-DF2": 1.34, "r²SCAN+rVV10": 1.3, "optB88-vdW": 1.24, "RPBE": 2.38}, "in_rev-vdW-DF2": {"copies_by_their_bonds": {"O to 2 Ir": 6, "O to 1 Ir": 6}, "bonds_to_the_slab_Å": {"O–Ir": "1.96 to 2.34"}, "to_the_nearest_other_copy_Å": "2.68 to 2.79", "mean_bader_charge_e": -0.42, "work_function_eV": 3.76, "largest_move_of_a_slab_atom_Å": 0.25, "the_last_copy_is_bonded": "O to 1 Ir", "the_last_copy's_wavenumbers_cm-1": "197 212 232 259 366 434 1020 1086 1140 1401 1438 1451 2923 2956 3045", "structure_Å": "C 1.29 4.23 3.17; O 1.79 4.48 1.87; C 0.44 7.11 2.64; O -0.10 6.38 1.53; C 8.16 7.85 2.90; O 8.52 8.33 1.60; C 7.67 -1.10 3.19; O 8.13 -0.71 1.91; C 6.72 1.79 2.67; O 6.48 1.46 1.32; C 3.85 2.74 2.93; O 4.26 3.14 1.62; C 3.54 6.50 1.67; O 4.44 7.45 1.22; C 2.62 9.41 2.23; O 1.89 8.92 1.14; C 1.95 0.24 2.37; O 2.59 0.91 1.32; C -0.70 1.34 1.70; O 0.23 2.26 1.23; C 8.91 4.09 2.29; O 8.18 3.74 1.15; C 6.19 5.37 2.36; O 6.80 6.09 1.32"}}, {"copies": 14, "per_nm²": 12.8, "mean_of_all_copies_eV": {"rev-vdW-DF2": 1.65, "r²SCAN+rVV10": 1.62, "optB88-vdW": 1.53, "RPBE": 2.69}, "in_rev-vdW-DF2": {"copies_by_their_bonds": {"O to 2 Ir": 7, "O to 1 Ir": 7}, "bonds_to_the_slab_Å": {"O–Ir": "1.98 to 2.18"}, "to_the_nearest_other_copy_Å": "2.56 to 2.77", "mean_bader_charge_e": -0.41, "work_function_eV": 4.12, "largest_move_of_a_slab_atom_Å": 1.41, "the_last_copy_is_bonded": "O to 1 Ir", "the_last_copy's_wavenumbers_cm-1": "193 201 244 275 356 487 1018 1102 1125 1389 1426 1470 2909 2958 3017", "structure_Å": "C 5.40 9.97 3.24; O 5.26 9.29 1.99; C 7.75 4.54 2.29; O 8.31 3.83 1.22; C -1.22 9.35 1.04; O -2.47 9.54 0.46; C 1.67 0.84 3.54; O 1.41 1.36 2.25; C 2.10 9.77 2.36; O 1.63 9.19 1.17; C 4.77 4.55 1.25; O 3.61 4.36 0.45; C 9.21 1.42 1.64; O 8.27 1.32 0.59; C 0.27 3.84 2.94; O 1.26 4.18 1.96; C 3.00 3.69 4.11; O 3.40 2.94 3.01; C 2.84 6.71 1.58; O 1.87 6.62 0.56; C 5.84 2.21 3.22; O 5.93 1.80 1.89; C 0.11 6.94 2.69; O -0.55 6.10 1.74; C 7.86 7.87 4.21; O 7.80 8.50 2.96; C 5.06 6.95 3.52; O 5.95 6.65 2.48"}}, {"copies": 15, "per_nm²": 13.7, "mean_of_all_copies_eV": {"rev-vdW-DF2": 1.93, "r²SCAN+rVV10": 1.91, "optB88-vdW": 1.81, "RPBE": 2.95}, "in_rev-vdW-DF2": {"copies_by_their_bonds": {"O to 1 Ir": 8, "O to 2 Ir": 7}, "bonds_to_the_slab_Å": {"O–Ir": "1.96 to 2.34"}, "to_the_nearest_other_copy_Å": "2.46 to 2.79", "mean_bader_charge_e": -0.4, "work_function_eV": 3.97, "largest_move_of_a_slab_atom_Å": 1.72, "the_last_copy_is_bonded": "O to 1 Ir", "the_last_copy's_wavenumbers_cm-1": "163 201 243 275 339 424 995 1109 1118 1388 1430 1454 2835 2861 2995", "structure_Å": "C 4.25 2.18 3.10; O 3.74 2.29 1.77; C 6.18 8.60 3.23; O 5.88 8.84 1.87; C -0.17 5.53 3.23; O -0.38 5.66 1.84; C 4.41 6.22 1.97; O 4.70 6.16 0.57; C 8.96 3.18 2.08; O 8.59 2.96 0.76; C 2.73 -0.36 2.12; O 2.05 -0.31 0.90; C 2.82 9.22 3.94; O 3.43 8.89 2.72; C 7.33 5.41 3.91; O 7.29 5.99 2.63; C 0.54 2.00 4.09; O 1.53 1.98 3.10; C 1.52 7.43 1.37; O 1.98 6.40 0.51; C 6.07 3.74 1.55; O 6.14 2.84 0.46; C 10.00 0.42 1.63; O 10.19 -0.41 0.50; C 7.17 0.97 3.89; O 6.96 0.99 2.50; C -1.37 8.22 3.67; O -1.52 8.11 2.29; C 2.52 4.44 4.16; O 2.27 4.50 2.78"}}], "denser_layers": "The search stopped once further copies bound over 3.5 eV more weakly than a lone one on PET-MAD. Beyond 14 in the cell further copies bind over 3.5 eV more weakly than a lone one in rev-vdW-DF2, so those rows are forced packings. A real layer may saturate well before that, or take up more by rebuilding the face further.", "whether_the_methods_agree_on_further_copies": {"margin_eV": 0.05, "on_each_member's_sign": {"agree": 8, "disagree": 0}, "on_each_pair's_order": {"agree": 26, "disagree": 0, "too_close_to_tell": 2}}, "doubts": ["Some of these results are doubtful; see the notes after them."], "notes_on_the_results": {"doubts": ["With 14, 15 in the cell, atoms of the slab move by up to 1.7 Å, which the listed structures don't show. So those energies include a lifting of atoms or a rebuilding of the face, which wasn't searched for itself. They can lie several eV a cell above the lowest, so no further copy's energy is listed between such a row and the next."]}, "run_times": ["a search for a fragment's layers with the learned potential PET-MAD (152 atoms): 6,594 s on 16 vCPUs (AMD EPYC).", "anneals by molecular dynamics, and relaxations with a learned potential, and not DFT, 10 runs (77 to 147 atoms): 75 to 114 s each on one shared H100.", "relaxations with a learned potential, and not DFT, 10 runs (77 to 147 atoms): 1 to 3 s each on one shared H100.", "rev-vdW-DF2 relaxation of a slab in our DFT code, 42 runs (72 to 147 atoms): 37 to 729 s each on 16 vCPUs (AMD EPYC, Intel Xeon).", "rev-vdW-DF2 single point on a slab in our DFT code, with a search for lower electronic states, 12 runs (72 to 147 atoms): 43 to 661 s each on 16 vCPUs (AMD EPYC, Intel Xeon).", "r²SCAN+rVV10 single point on a slab in our DFT code, with a search for lower electronic states, 11 runs (72 to 147 atoms): 187 to 484 s each on 16 vCPUs (AMD EPYC, Intel Xeon).", "optB88-vdW single point on a slab in our DFT code, with a search for lower electronic states, 11 runs (72 to 147 atoms): 56 to 99 s each on 16 vCPUs (AMD EPYC, Intel Xeon).", "RPBE single point on a slab in our DFT code, with a search for lower electronic states, 11 runs (72 to 147 atoms): 52 to 109 s each on 16 vCPUs (AMD EPYC).", "rev-vdW-DF2 force constants of an adsorbate by finite differences in our DFT code, 10 runs (77 to 147 atoms): 647 to 1,273 s each on 16 vCPUs (AMD EPYC)."]}